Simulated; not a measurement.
{"formula": "Ba7B4Se13", "space_group": "C2/c", "property": "spin–orbit splittings at the band edges", "method": {"name": "r²SCAN with spin–orbit coupling", "program": "dft", "known_error": "In our tests on 11 semiconductors with no atom heavier than tellurium, r²SCAN's split-off energies were typically 5% under the measured ones (in Carrier and Wei, arXiv:cond-mat/0403409), while its gaps are usually too narrow, and its spin splittings have had only one test against measurement (Sakano et al., arXiv:1205.3005)."}, "notes": ["The bands, and so the gap, were made self-consistent with spin–orbit coupling, with no atom moved.", "The crystal has an inversion, which with time reversal keeps every level twofold, so no band's spins are split.", "Coordinates of k are in the reciprocal axes of the conventional cell.", "The remaining notes are on the crystal's structure and ground state.", "The gap in r²SCAN+rVV10 is typically 20 to 30% too narrow, by our tests."], "values": {"r²SCAN_gap_without_the_coupling_eV": 2.36, "r²SCAN_gap_with_the_coupling_eV": 2.3, "valence_top_at": "Γ", "conduction_bottom_at": "near k = (0.33, 1, 0)", "valence_spin_splitting_meV": 0, "valence_spin_splitting_coefficient_α_eV_Å": 0, "conduction_spin_splitting_meV": 0, "conduction_spin_splitting_coefficient_α_eV_Å": 0}, "structure": {"cell": {"a": 10.5, "b": 25.007, "c": 10.506, "beta": 90.13}, "sites": [["Ba", "4e", 0, 0.0035, 0.25], ["Ba", "4e", 0, 0.5063, 0.25], ["Ba", "4e", 0, 0.8329, 0.25], ["Ba", "8f", 0.1066, 0.3282, 0.0291], ["Ba", "8f", 0.2211, 0.1739, 0.3567], ["B", "8f", 0.0996, 0.1162, 0.0683], ["B", "8f", 0.1795, 0.3879, 0.3503], ["Se", "4e", 0, 0.7055, 0.25], ["Se", "8f", 0.0502, 0.0805, 0.5008], ["Se", "8f", 0.0968, 0.1954, 0.0627], ["Se", "8f", 0.0976, 0.4255, 0.4906], ["Se", "8f", 0.1861, 0.3083, 0.346], ["Se", "8f", 0.2401, 0.0784, 0.1502], ["Se", "8f", 0.2451, 0.424, 0.2]], "relaxed_in": "r²SCAN+rVV10", "starting_structure": "a measured one from the Crystallography Open Database"}, "ground_state": {"method": "r²SCAN+rVV10", "program": "dft", "energy_above_hull_meV_per_atom": 0, "magnetic_order": "none"}, "notes_on_the_results": {"notes": ["Without the coupling, neither edge is a threefold level that lies clear of the other bands, so no split-off energy is given."]}, "run_times": {"this_property": ["r²SCAN single point, 2 runs (48 atoms): 17 s (12 k-points) and 35 s (36 k-points) on 16 vCPUs (AMD EPYC).", "r²SCAN single point with band energies, 4 runs (48 atoms, 12 k-points): from 29 s (bands at 15 k-points) to 53 s (bands at 31 k-points) on 16 vCPUs (AMD EPYC), summing to 2.8 min.", "r²SCAN+SOC single point with band energies (48 atoms, 12 k-points, with a search for the band edges over many further k-points): 1.9 min on 16 vCPUs (AMD EPYC).", "Together these used 90 vCPU-minutes."]}}